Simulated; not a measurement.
{"formula": "Mg3PdGa", "space_group": "Pm", "property": "electric field gradients and quadrupole couplings", "method": {"name": "r²SCAN", "program": "our DFT code", "known_error": "In our tests on 74 crystals, 83 quadrupole couplings of various elements lay typically 10% from the measured ones, and within 25% four times in five, though small ones can be far off."}, "notes": ["The gradients are for atoms at rest. Vzz is the tensor's principal value of largest size. A coupling is the size of eQVzz/h, for the isotope's tabulated quadrupole moment Q (Stone, IAEA, INDC(NDS)-0833, 2021). A site's number counts its element's sites in the structure's order."], "caution": "Some of these results are doubtful; see the notes after them.", "structure": {"cell": {"a": 5.546, "b": 4.451, "c": 7.917, "beta": 109.32}, "sites": [["Mg", "1a", 0, 0, 0], ["Mg", "1a", 0.0874, 0, 0.4354], ["Mg", "1a", 0.3914, 0, 0.8085], ["Mg", "1a", 0.6301, 0, 0.5232], ["Mg", "1b", 0.2875, 0.5, 0.2526], ["Mg", "1b", 0.9682, 0.5, 0.714], ["Pd", "1b", 0.4033, 0.5, 0.6167], ["Pd", "1b", 0.8014, 0.5, 0.3402], ["Ga", "1a", 0.5774, 0, 0.1678], ["Ga", "1b", 0.689, 0.5, 0.9817]], "relaxed_in": "r²SCAN", "starting_structure": "a calculated one from the Alexandria database"}, "values": {"sites": {"Mg1": {"Vzz_1e21_V_per_m2": 0.41, "asymmetry": 0.38, "isotope": "25Mg", "quadrupole_coupling_size_MHz": 1.99, "highest_NQR_line_MHz": 0.582}, "Mg2": {"Vzz_1e21_V_per_m2": 2.11, "asymmetry": 0.31, "isotope": "25Mg", "quadrupole_coupling_size_MHz": 10.1, "highest_NQR_line_MHz": 2.99}, "Mg3": {"Vzz_1e21_V_per_m2": 1.4, "asymmetry": 0.32, "isotope": "25Mg", "quadrupole_coupling_size_MHz": 6.74, "highest_NQR_line_MHz": 1.98}, "Mg4": {"Vzz_1e21_V_per_m2": 1.64, "asymmetry": 0.04, "isotope": "25Mg", "quadrupole_coupling_size_MHz": 7.89, "highest_NQR_line_MHz": 2.36}, "Mg5": {"Vzz_1e21_V_per_m2": -0.74, "asymmetry": 0.78, "isotope": "25Mg", "quadrupole_coupling_size_MHz": 3.57, "highest_NQR_line_MHz": 0.98}, "Mg6": {"Vzz_1e21_V_per_m2": 0.68, "asymmetry": 0.79, "isotope": "25Mg", "quadrupole_coupling_size_MHz": 3.27, "highest_NQR_line_MHz": 0.897}, "Pd1": {"Vzz_1e21_V_per_m2": -1.51, "asymmetry": 0.2, "isotope": "105Pd", "quadrupole_coupling_size_MHz": 24.0, "highest_NQR_line_MHz": 7.15}, "Pd2": {"Vzz_1e21_V_per_m2": 2.19, "asymmetry": 0.63, "isotope": "105Pd", "quadrupole_coupling_size_MHz": 35.0, "highest_NQR_line_MHz": 9.85}, "Ga1": {"Vzz_1e21_V_per_m2": 4.25, "asymmetry": 0.85, "Vzz_axis": "at 78° to its shortest bond (to Mg)", "isotope": "69Ga", "quadrupole_coupling_size_MHz": 17.6, "highest_NQR_line_MHz": 9.79}, "Ga2": {"Vzz_1e21_V_per_m2": 3.73, "asymmetry": 0.61, "Vzz_axis": "at 73° to its shortest bond (to Pd)", "isotope": "69Ga", "quadrupole_coupling_size_MHz": 15.4, "highest_NQR_line_MHz": 8.19}}}, "ground_state": {"method": "r²SCAN", "program": "our DFT code", "energy_above_hull_meV_per_atom": 84, "magnetic_order": "none"}, "notes_on_the_results": {"notes": ["By Löwdin's projections, Ga1's p orbital along the axis of Vzz holds 1.09 electrons, and the two across it 1.04 each on average; Ga2's p orbital along the axis of Vzz holds 1.03 electrons, and the two across it 1.02 each on average. These counts move charge from anions to cations, so they compare only between sites with like neighbours, and to about 0.03 electron. In our tests an imbalance of under 0.2 electron followed the gradient poorly.", "The gradient at Pd1 and Pd2 is what is left of large parts that cancel. In our repeats of gradients over 0.3 × 10²¹ V/m² that passed our other checks, our DFT code's and VASP's sizes differed by over a quarter at 3 of 36 sites of Pd and 12 of 55 of Pt.", "At Mg1, Mg2, Mg3, Mg4, Mg5, Mg6, Pd1 and Pd2, a coarser mesh of k-points may change the gradient by up to a quarter, or by 0.04 × 10²¹ V/m² where it is small.", "Where the asymmetry is near 1, Vzz's sign and axis say little.", "The remaining notes are on the crystal's structure and ground state.", "Started from a learned potential's guess instead, DFT relaxes the crystal into another form, with space group Pm and 19.09 Å³ per atom, which is 9 meV per atom lower.", "Another structure of this formula, one from Alexandria in space group Pmmn, lies 57 meV per atom below the crystal."]}, "run_times": {"this_property": ["Our DFT code, r²SCAN single point with electric field gradients, 2 runs (10 atoms): 17 s (980 k-points) and 32 s (2,106 k-points) on 16 vCPUs (AMD EPYC).", "Our DFT code, r²SCAN single point (10 atoms, 490 k-points): 36 s on 16 vCPUs (Intel Xeon).", "Together these used 23 vCPU-minutes."]}}